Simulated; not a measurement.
{"formula": "Ba3IrO6", "space_group": "C2/m", "property": "surface energy and band edges", "of": {"face": "(1 1 -1)", "terminations": ["half a plane of O, with BaIrO2 at 0.38 Å beneath it as cut", "half a plane of O, with O at 1.51 Å and Ba at 1.74 Å beneath it as cut"]}, "method": {"name": "r²SCAN on a slab", "program": "dft"}, "notes": ["The cut leaves half of one plane on each side, and a face that ends in a whole plane can have very different values.", "The cut breaks 18.2 Ba–O (2.55 to 3.32 Å) and 3.9 Ir–O (1.94 Å) bonds per nm², for the two new faces together.", "The slab's two sides differ, so its energy and stress are their means, and any pair of numbers is in the order of the terminations.", "The slab is bare and stoichiometric. A learned potential (PET-OMat) chose its cut.", "The values leave out spin–orbit coupling.", "The remaining notes are on the crystal's structure and ground state.", "With spin–orbit coupling a gap in r²SCAN is usually too narrow, so it needn't be nearer the real one than the gap without.", "The magnetic orders were compared without spin–orbit coupling, which is strong on Ir, and can change which is lowest.", "r²SCAN can choose the wrong magnetic order, or give one to a crystal that really has none."], "caution": "Some of these results are doubtful; see the notes after them.", "values": {"mean_surface_energy_J_per_m2": null, "ionisation_energy_eV": null, "electron_affinity_eV": null}, "structure": {"cell": {"a": 10.491, "b": 6.075, "c": 6.324, "beta": 123.44}, "sites": [["Ba", "2a", 0, 0, 0], ["Ba", "4i", 0.2413, 0, 0.7271], ["Ir", "2d", 0, 0.5, 0.5], ["O", "4i", 0.2924, 0, 0.2045], ["O", "8j", 0.0539, 0.2756, 0.3451]], "relaxed_in": "r²SCAN", "starting_structure": "a calculated one from the Open Quantum Materials Database", "slab": {"atoms": 100, "thickness_A": 21.9, "surface_cell": {"a": 8.77, "b": 8.77, "gamma": 87.4}}}, "ground_state": {"method": "r²SCAN", "program": "dft", "energy_above_hull_meV_per_atom": 0, "magnetic_order": "antiferromagnetic"}, "notes_on_the_results": {"notes": ["As cut, the slab has an electric field inside, from a polar cut or from charge that passes between its sides, and it wasn't relaxed. Another termination of this face needn't have one. Such a field tilts a slab's levels, and makes its energy depend on its thickness. So its figures are unreliable, and none is given as a value.", "The remaining notes are on the crystal's structure and ground state.", "Without a U, the gap in r²SCAN of a compound with moments on an open d shell can be several times too narrow."], "on_the_method": {"known_error": "None applies, since it gives no value."}}, "run_times": {"this_property": ["The learned potential PET-OMat, first guess at the structure, which DFT may not use (20 atoms): 11 s on 4 vCPUs (AMD EPYC).", "The learned potential PET-OMat, screening and relaxations of candidate slabs, 3 runs (at most 96 atoms): from 1.9 min (1 face) to 8.6 min (13 faces) on 16 vCPUs (AMD EPYC), summing to 13 min.", "r²SCAN single point, 13 runs (spin-polarised): from 10 s (20 atoms, 105 k-points) to 11 min (100 atoms, 16 k-points, cell with vacuum) on 16 vCPUs (AMD EPYC), summing to 26 min.", "r²SCAN single point (100 atoms, 49 k-points, spin-polarised, cell with vacuum): 15 min on 32 vCPUs (AMD EPYC).", "r²SCAN relaxation in a fixed cell, 5 runs (spin-polarised, cell with vacuum): from 74 s (40 atoms, 12 k-points, 6 steps) to 4.1 min (100 atoms, 9 k-points, 8 steps) on 16 vCPUs (AMD EPYC), summing to 12 min.", "r²SCAN single point with band energies, 3 runs (spin-polarised): from 14 s (20 atoms, 75 k-points, bands at 1 k-point) to 7.4 min (100 atoms, 16 k-points, bands at 20 k-points, cell with vacuum) on 16 vCPUs (AMD EPYC), summing to 9.9 min.", "r²SCAN single point with band energies (20 atoms, 24 k-points, bands at 1 k-point, spin-polarised): 18 s on 4 vCPUs (Intel Xeon).", "HSE06 single point with band energies (20 atoms, 24 k-points, bands at 4 k-points, spin-polarised): 27 s on 16 vCPUs (AMD EPYC).", "HSE06 single point (60 atoms, 4 k-points, spin-polarised, cell with vacuum): 45 min on 32 vCPUs (AMD EPYC).", "HSE06 single point (40 atoms, 6 k-points, spin-polarised, cell with vacuum): 35 min on 16 vCPUs (AMD EPYC).", "Together these used 58 vCPU-hours.", "These runs were for 4 cuts of its faces together."]}}